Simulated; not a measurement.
{"formula": "AgScS2", "space_group": "R-3m", "property": "relaxed structure and formation energy", "method": {"name": "r²SCAN", "program": "dft", "known_error": "On compounds other than oxides and halides in our tests, it missed measured formation enthalpies by 0.06 eV per atom and volumes by 1.6% on average. Its competing phases and elements may have used any of our builds. Put on one zero, their energies agreed within 0.13 meV per atom in nine of ten, but about one magnetic run in fifty ended in another state."}, "notes": ["The hull is built from a list of measured and predicted phases of these elements, in the same method. Most of those were relaxed by a learned potential and then loosely by DFT, which in a few left the potential's cell as it was.", "In our tests the cohesive energies of 22 transition metals missed by 0.4 eV per atom on average, and a compound carries its elements' errors in proportion.", "The formation energy is relative to fcc Ag, hcp Sc (ferromagnetic in r²SCAN, unlike the real metal; the moments lower that metal by about 40 meV per Sc atom) and orthorhombic S₈.", "r²SCAN puts Cu's and Ag's filled d levels too high, so such a compound's gap is typically 0.6 to 1.1 eV too narrow, and can close."], "structure": {"cell": {"a": 3.769, "c": 18.953}, "sites": [["Ag", "3a", 0, 0, 0], ["Sc", "3b", 0, 0, 0.5], ["S", "6c", 0, 0, 0.2416]], "relaxed_in": "r²SCAN", "before_relaxation": {"source": "a calculated one from the Alexandria database", "space_group": "C2/m", "cell": {"a": 6.551, "b": 3.782, "c": 7.081, "beta": 114.83}, "sites": [["Ag", "2a", 0, 0, 0], ["Sc", "2d", 0, 0.5, 0.5], ["S", "4i", 0.2684, 0, 0.7208]]}}, "values": {"formation_energy_eV_per_atom": -1.399, "energy_above_hull_meV_per_atom": 29, "cohesive_energy_eV_per_atom": 4.6, "band_gap_eV": 1.71, "gap_is_direct": false, "least_direct_gap_eV": 2.08, "density_g_per_cm3": 4.63, "volume_Å3_per_atom": 19.43, "magnetic_order": "none", "dimensions_of_bonding": 3, "is_polar": false, "nearest_neighbours_Å": {"Sc–S": 2.6, "Ag–S": 2.79}, "neighbours": {"Ag": "6 S at 2.79 Å [AgS₆ octahedron, angles 85 to 95°]", "Sc": "6 S at 2.60 Å [ScS₆ octahedron]", "S": "3 Sc at 2.60 Å and 3 Ag at 2.79 Å"}, "shortest_distances_of_other_pairs_Å": {"Ag–Ag": 3.77, "Sc–Sc": 3.77, "Ag–Sc": 3.84}, "lowest_mixture_of_other_formulas": [{"formula": "Sc2S3", "space_group": "Fddd", "share_of_atoms": 0.625, "formation_energy_eV_per_atom": -2.197, "structure_is_from": "the Materials Project"}, {"formula": "Ag2S", "space_group": "Cmcm", "share_of_atoms": 0.375, "formation_energy_eV_per_atom": -0.125, "structure_is_from": "the Materials Project"}], "energy_above_that_mixture_meV_per_atom": 22}, "notes_on_the_results": {"notes": ["DFT reaches this structure both by itself and after a learned potential has taken the relaxation's first steps. No distortion of lower symmetry was looked for, except any that an order of spins or orbitals brings, so the crystal may be unstable against one.", "The crystal's relaxation began in space group C2/m with 4 atoms in the primitive cell, and ended within 0.03 Å of the higher symmetry of space group R-3m.", "Through its 6 S, Ag shares edges with 6 Ag and 6 Sc, and corners with 6 Sc. Through its 6 S, Sc shares edges with 6 Ag and 6 Sc, and corners with 6 Ag.", "The crystal lies 29 meV per atom above another structure of this formula, one from Alexandria in space group C2. That structure has a formation energy of −1.428 eV per atom and 19.8 Å³ per atom, and is listed with 4 atoms in its primitive cell. On its own mesh of k-points, that structure's gap is 1.3 eV in r²SCAN.", "No moments survive from a start with parallel spins.", "The band gap is indirect, from the zone-boundary point k = (0, 0, 1.5) to the zone-boundary point k = (0, 0.5, 1). The least direct gap lies at a point near k = (0, 0.3, 0.53). Here k is in the reciprocal axes of the conventional cell."]}, "run_times": {"relaxation_and_ground_state": ["The learned potential PET-MAD, first guess at the structure, which DFT may not use (4 atoms): 13 s on 4 vCPUs (Intel Xeon).", "r²SCAN single point, 2 runs (4 atoms, 108 k-points, spin-polarised): 11 to 12 s each on 4 vCPUs (Intel Xeon).", "r²SCAN relaxation, 3 runs (4 atoms): from 10 s (81 k-points, 6 steps) to 17 s (108 k-points, 8 steps) on 4 vCPUs (Intel Xeon), summing to 38 s.", "r²SCAN relaxation (4 atoms, 500 k-points, 4 steps): 11 s on 16 vCPUs (Intel Xeon).", "r²SCAN single point with band energies, 2 runs (4 atoms, 108 k-points): 10 s (bands at 69 k-points) and 13 s (bands at 233 k-points) on 4 vCPUs (Intel Xeon).", "Together these used 9.4 vCPU-minutes."]}}